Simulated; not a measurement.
{"formula": "AuSbS2", "space_group": "R-3m", "property": "band gap", "method": {"name": "HSE06, without phonons or spin–orbit coupling, but for the values that name the coupling", "program": "dft", "known_error": "In our tests on 27 semiconductors to which it gave under 1 eV, HSE06 missed the measured gap by 0.2 eV on average."}, "notes": ["HSE06's band edges were sought on its k-mesh, at points where the ground state's bands lie at or near their edges, and where its own levels pointed to a narrower gap. So a place that symmetry doesn't fix is usually taken from those bands, and is only rough.", "The change that spin–orbit coupling makes to the gap is from HSE06 made self-consistent with it.", "In our tests on 16 gaps under 4 eV, HSE06 with the coupling was 0.2 eV narrower than measured on average, and it can be 1 eV narrower in an ionic crystal.", "Coordinates of k are in the reciprocal axes of the conventional cell."], "caution": "The crystal's structure or ground state is in some doubt; see the notes after the results.", "values": {"band_gap_eV": 0.98, "gap_type": "indirect", "valence_top_at": "near k = (0.25, 0.27, 1.44)", "conduction_bottom_at": "Γ", "least_direct_gap_eV": 2.34, "least_direct_gap_at": "near k = (0.25, 0, 0.97)", "band_gap_with_spin_orbit_eV": 0.88, "least_direct_gap_with_spin_orbit_eV": 2.28}, "structure": {"cell": {"a": 4.031, "c": 22.321}, "sites": [["Au", "3a", 0, 0, 0], ["Sb", "3b", 0, 0, 0.5], ["S", "6c", 0, 0, 0.1015]], "relaxed_in": "r²SCAN+rVV10", "starting_structure": "a calculated one from the Alexandria database"}, "ground_state": {"method": "r²SCAN+rVV10", "program": "dft", "energy_above_hull_meV_per_atom": 138, "band_gap_eV": 0.57, "band_gap_with_spin_orbit_eV": 0.48, "magnetic_order": "none"}, "notes_on_the_results": {"notes": ["The remaining notes are on the crystal's structure and ground state.", "Another structure of this formula, one built by analogy in space group C2/c, lies 92 meV per atom below the crystal."]}, "run_times": {"this_property": ["HSE06 single point with band energies, 2 runs (4 atoms): 5 s (32 k-points, bands at 1 k-point) and 18 s (196 k-points, bands at 7 k-points) on 16 vCPUs (AMD EPYC).", "HSE06+SOC single point with band energies (4 atoms, 32 k-points, bands at 1 k-point): 18 s on 16 vCPUs (AMD EPYC).", "Together these used 11 vCPU-minutes."]}}